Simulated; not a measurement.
{"formula": "V4GaAl4", "space_group": "I4/mmm", "property": "Bader charges", "method": {"name": "r²SCAN, with Bader's analysis of the density", "program": "our DFT code", "known_error": "In our tests on over 100 crystals, our DFT code's and VASP's mean charges of an element differed by 0.01 e in the median, and by about 0.3 e at most, in perchlorates, where our DFT code's match a calculation with all the electrons."}, "notes": ["A Bader charge is not an oxidation state: in a salt it's usually smaller, and in an alloy it also counts how the atoms share the space.", "Our own script averages the atoms' charges, and gives any maximum of the density on a bond between two like atoms of a non-metal or metalloid to those atoms.", "Electrons between the atoms, as in an electride, count as an atom's unless the density has a maximum there.", "The remaining notes are on the crystal's structure and ground state.", "r²SCAN's large moments on V made several metals' volumes over 5% too large in our tests."], "caution": "The crystal's structure or ground state is in some doubt; see the notes after the results.", "values": {"mean_charges_e": {"V": 0.27, "Ga": -1.49, "Al": 0.11}, "mean_basin_volumes_Å3": {"V": 14.0, "Ga": 20.7, "Al": 13.9}}, "structure": {"cell": {"a": 8.51, "c": 3.649}, "sites": [["V", "8i", 0.3244, 0, 0], ["Ga", "2a", 0, 0, 0], ["Al", "8h", 0.3313, 0.3313, 0]], "relaxed_in": "r²SCAN", "starting_structure": "a calculated one from the Alexandria database"}, "ground_state": {"method": "r²SCAN", "program": "our DFT code", "energy_above_hull_meV_per_atom": 105, "magnetic_order": "antiferromagnetic"}, "notes_on_the_results": {"notes": ["The remaining notes are on the crystal's structure and ground state.", "Only some starts reach its moments, and DFT often gives such a metal moments that the real one lacks, so this one's may not be real."]}, "run_times": {"this_property": ["Our DFT code, r²SCAN single point with Bader charges (9 atoms, 648 k-points, spin-polarised): 26 s on 16 vCPUs (Intel Xeon)."]}}